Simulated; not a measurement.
{"formula": "K2Cu3InF12", "space_group": "C2/m", "property": "orbital make-up of the electronic states", "method": {"name": "r²SCAN, with Löwdin's projections of the states", "program": "our DFT code", "known_error": "In our tests on 61 crystals, our DFT code and VASP agreed within 0.05 eV on a centre and 1 point on a share nine times in ten, but another choice of orbitals often changes a share by 10 to 60% of itself, and typically moves a centre by 0.1 eV, or by 0.3 for an early metal's d and 0.7 for a metal's p."}, "notes": ["Our DFT code projects the states on free atoms' orbitals, made orthogonal by Löwdin's method, and our own script averages over energy, so counts and shares are approximate.", "A shell's centre is the mean energy of the middle 80% of its filled states, over all its element's atoms, and its marks are the means around their 10% and 90% points. Its count includes its share of the bonds, so a formally empty shell has one too.", "What a shell has below the lowest energy that is counted, as in the 2s bands of N, O and F, is left out, so its count can be short.", "Energies are from the Fermi level, and states are counted down to −12 eV, or −17 for K 3p and In 5s. A shell may have gaps between its marks, so its centre is a mean and needn't be a level. Weight in a distant band can pull a mark far out, and the centre too.", "Densities of states are of both spins, and are converged to about 5%, except beside narrow peaks and in dips. Those at the Fermi level are averaged over about 0.1 eV, so beside a steep edge they take in its tail.", "The empty d shell of K isn't projected on, though those of Ca, Sr and Ba are. So the other atoms' figures take in part of that weight, and can read up to about a fifth higher than they would beside one of those three.", "The rest of the states lies in shells that aren't named, such as most elements' outer s, or in no orbital, as between the atoms. Most metals' empty p shells aren't projected on, so their neighbours' counts and shares take in part of that weight.", "These states are calculated without spin–orbit coupling, which would split In 5p.", "The remaining notes are on the crystal's structure and ground state.", "Without a U, r²SCAN can turn an insulating oxide or halide with moments into a metal.", "r²SCAN can give a metal moments that are too large, or that the real one lacks, and can choose the wrong order."], "caution": "The crystal's structure or ground state is in some doubt; see the notes after the results.", "values": {"filled_shells": {"K 3p": {"electrons_per_atom": 6.0, "centre_eV": -12.21, "lower_mark_eV": -12.3, "upper_mark_eV": -12.1}, "Cu 3d": {"electrons_per_atom": 8.9, "centre_eV": -3.35, "lower_mark_eV": -6.2, "upper_mark_eV": -1.5}, "In 5s": {"electrons_per_atom": 0.4, "centre_eV": -6.54, "lower_mark_eV": -7.4, "upper_mark_eV": -4.0}, "In 5p": {"electrons_per_atom": 0.5, "centre_eV": -4.91, "lower_mark_eV": -6.5, "upper_mark_eV": -3.2}, "F 2p": {"electrons_per_atom": 5.7, "centre_eV": -4.19, "lower_mark_eV": -6.3, "upper_mark_eV": -2.5}}, "states_at_the_fermi_level_per_eV_per_atom": 0.057, "mean_states_per_eV_per_atom_in_ranges_from_the_fermi_level": {"−1.5 to 0 eV": 0.15, "−0.3 to 0 eV": 0.063, "0 to 0.3 eV": 0.066, "0 to 1.5 eV": 0.15}, "shares_at_the_fermi_level_percent": {"Cu 3d": 66, "F 2p": 31, "the rest": 3}, "states_at_the_fermi_level_per_eV_per_atom_of_its_element": {"Cu 3d": 0.23, "In 5s": 0.001, "In 5p": 0.0, "F 2p": 0.026}}, "structure": {"cell": {"a": 11.708, "b": 7.344, "c": 7.589, "beta": 124.76}, "sites": [["K", "4i", 0.4071, 0, 0.6943], ["Cu", "2a", 0, 0, 0], ["Cu", "4e", 0.25, 0.25, 0], ["In", "2c", 0, 0, 0.5], ["F", "4i", 0.1407, 0, 0.4288], ["F", "4i", 0.3062, 0, 0.9916], ["F", "8j", 0.093, 0.2272, 0.7113], ["F", "8j", 0.1343, 0.1831, 0.0942]], "relaxed_in": "r²SCAN", "starting_structure": "a calculated one from the Alexandria database"}, "ground_state": {"method": "r²SCAN", "program": "our DFT code", "energy_above_hull_meV_per_atom": 35, "magnetic_order": "antiferromagnetic", "kind_of_order_is_decided_in_this_method": false}, "notes_on_the_results": {"notes": ["Within 1.5 eV of the Fermi level the density of states, per eV and atom and averaged over about 0.1 eV, is highest (0.47) at −1.30 eV. Unaveraged, it is under 0.002, as in a gap or a very light band, from about −1.12 to −0.63 eV.", "The remaining notes are on the crystal's structure and ground state.", "The crystal's relaxation began in space group R-3m with 18 atoms in the primitive cell, and didn't keep that symmetry.", "The magnetic order is undecided, since the lowest states are too close to rank with confidence.", "Against the structure on which the magnetic orders were first compared, the lowest one's relaxation strains the crystal by up to 7.4% and shifts atoms by up to 0.69 Å."]}, "run_times": {"this_property": ["Our DFT code, r²SCAN single point with density of states (36 atoms, 108 k-points, 726-point k-mesh for the density of states, spin-polarised): 4.7 min on 16 vCPUs (Intel Xeon)."]}}